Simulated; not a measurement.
{"material": "amorphous Sn₇₄In₂₆ oxide", "family": "amorphous oxide semiconductors", "design": {"base": "Sn", "second": "In", "second_percent": 26, "third": null, "third_percent": 0, "fourth": null, "fourth_percent": 0}, "nominal_atomic_percent": {"In": 9.06, "O": 65.16, "Sn": 25.78}, "method": "One cell of this glass, which learned potentials quenched from the melt and DFT then relaxed. One cell's values scatter about the glass's. Springs kept the hot anions from pairing. So fast a quench leaves more disorder than a real glass has, and the composition may really crystallise or unmix. VASP then calculated the cells in r²SCAN+rVV10 at one k-point, without spin. A cell counts as relaxed if no force is over 0.15 eV/Å. A learned potential proposes how the ions follow a strain or a field, and directions in which it slides are pinned. That can leave one cell's modulus a fifth too high. The moduli are Voigt's averages, an upper bound. Neighbours are counted within 1.32 times the cation's usual distance to its three nearest anions, and their means are over the cations. The mean bond length averages each kind of bond's median. The formation energy is from the elements' crystals and molecules, whose runs had their own cutoff and k-meshes, with no correction. The electrons' responses are plain r²SCAN's. ε∞ is from our DFT code, by perturbation theory on a 3×3×3 mesh, with the cells as VASP had relaxed them. The ions' part of κ is VASP's, with Born charges from a finite field at one k-point. The spectrum is VASP's, of independent electrons on a 3×3×3 mesh, with the empty bands raised by HSE06's shift. Tauc's line is fitted where α is 30,000 to 200,000 per cm, and no gap is given where it ends well below the cells' lowest transitions. The index is at 633 nm, from our DFT code's ε∞, with that spectrum's dispersion.", "check_against_measurements": {"summary": "Against measurements on dense films and bulk glasses of oxides and oxynitrides, this method's mean error, and its root-mean-square error in a change, were: density 1% low and 5% (45 cases); Young's modulus 18% low and 21% (29 cases); index 1% high and 3% (34 cases); dielectric constant κ 3% low and 37% (76 cases); Tauc gap 13% low and 23% (31 cases, and 1 with no value). Over amorphous materials of all sorts, they were 1% high and 2% for 50 bond lengths, and 1% high and 13% for 53 coordination numbers. No formation energy or thermal conductivity was compared. Those cases had ε∞ from VASP's finite field at one k-point, so the index and κ with our DFT code's ε∞ haven't been compared with measurements.", "properties": {"density": {"bar": "met", "least_change_taken_as_resolved": "12%"}, "Young's modulus": {"bar": "missed, with an error in a change of 21% (23% among films), against a bar of 11% and 64% for predicting no change", "least_change_taken_as_resolved": "26%"}, "refractive index": {"bar": "missed, with an error in a change of 4.1% among films, against a bar of 3.5% and 19% for predicting no change", "least_change_taken_as_resolved": "7%"}, "dielectric constant κ": {"bar": "missed, with an error in a change of 37% (45% among films), against a bar of 15% and 90% for predicting no change", "least_change_taken_as_resolved": "57%"}, "mean bond length": {"bar": "missed, with an error in a change of 2.7% among films, against a bar of 2% and 22% for predicting no change", "least_change_taken_as_resolved": "4%"}, "mean coordination number": {"bar": "missed, with an error in a change of 13% (15% among films), against a bar of 10% and 69% for predicting no change", "least_change_taken_as_resolved": "17%"}}}, "atoms_in_the_cell": {"In": 8, "O": 64, "Sn": 26}, "density_g_per_cm3": 6.916, "youngs_modulus_gpa": 123.032, "mean_coordination": 6.0, "mean_bond_length_angstrom": 2.089, "formation_energy_ev_per_atom": -1.759, "static_dielectric_constant": 18.832, "refractive_index": 2.212, "bulk_modulus_gpa": 133.752, "shear_modulus_gpa": 45.679, "electronic_dielectric_constant": 4.593, "hse06_gap_between_levels_at_gamma_ev": 1.876, "failures": [], "structure_from_the_learned_potential": {"cubic_cell_side_angstrom": 10.689, "positions_angstrom": {"In": [[5.244, 6.178, 0.193], [3.864, 3.852, 5.449], [0.873, 0.249, 0.254], [3.246, 6.626, 7.778], [8.378, 2.89, 0.171], [3.059, 4.216, 1.99], [7.787, 9.905, 10.301], [4.252, 10.145, 9.826]], "O": [[4.381, 5.444, 9.047], [1.798, 3.852, 8.867], [5.813, 9.046, 0.076], [7.502, 10.05, 1.835], [1.882, 5.536, 3.121], [4.093, 3.083, 3.48], [1.332, 3.189, 4.207], [10.073, 10.051, 1.472], [1.143, 6.306, 8.407], [1.192, 3.692, 1.145], [9.589, 1.976, 4.375], [7.9, 4.808, 0.96], [6.809, 3.443, 9.527], [7.14, 3.635, 3.601], [5.104, 5.31, 6.442], [3.509, 8.171, 9.333], [3.176, 9.129, 4.139], [2.35, 2.709, 6.628], [2.436, 5.321, 6.2], [2.757, 9.99, 0.753], [4.743, 4.182, 0.825], [4.684, 0.277, 2.664], [2.562, 5.926, 0.357], [9.525, 9.691, 8.83], [5.301, 10.493, 6.102], [9.401, 1.879, 1.721], [7.221, 0.859, 4.155], [10.567, 0.25, 6.447], [6.029, 8.621, 4.094], [4.125, 7.913, 6.381], [6.782, 6.168, 9.361], [10.399, 6.249, 0.49], [5.949, 0.683, 9.353], [6.463, 2.048, 1.27], [3.471, 1.664, 10.315], [5.812, 2.545, 5.638], [7.463, 6.151, 4.654], [1.383, 8.051, 2.061], [1.549, 1.361, 1.997], [4.3, 6.093, 4.004], [0.732, 8.601, 10.2], [7.957, 2.194, 7.219], [1.538, 8.928, 6.869], [8.506, 7.948, 0.184], [6.464, 6.83, 1.884], [4.767, 2.791, 8.139], [9.753, 8.093, 6.455], [10.455, 2.837, 6.869], [7.629, 10.517, 7.193], [8.662, 1.121, 9.839], [10.169, 5.4, 5.824], [8.904, 9.546, 4.427], [9.268, 6.699, 8.382], [0.61, 10.607, 3.896], [1.062, 7.526, 4.602], [4.053, 7.736, 1.738], [0.795, 1.15, 9.093], [9.681, 4.482, 3.143], [2.7, 0.719, 5.089], [6.959, 7.839, 6.494], [9.402, 7.039, 2.95], [9.73, 4.236, 9.735], [7.687, 4.674, 6.859], [3.426, 0.194, 7.963]], "Sn": [[0.11, 5.899, 3.966], [7.911, 3.015, 5.391], [2.49, 7.958, 0.35], [8.51, 6.489, 6.5], [3.37, 9.79, 6.212], [0.846, 1.703, 5.461], [2.607, 2.003, 8.509], [8.612, 6.003, 10.137], [2.679, 0.103, 3.066], [2.803, 7.309, 3.442], [8.924, 0.302, 2.99], [10.152, 8.062, 1.334], [5.275, 2.516, 10.395], [6.02, 4.672, 8.128], [7.816, 5.535, 2.79], [5.871, 8.857, 2.091], [0.146, 2.852, 2.663], [6.052, 1.265, 7.36], [9.464, 0.893, 8.005], [0.049, 8.174, 8.294], [5.588, 6.92, 5.26], [0.139, 9.225, 5.266], [5.783, 1.977, 3.197], [0.928, 4.958, 10.288], [7.124, 9.695, 5.46], [0.891, 4.478, 7.11]]}}, "structure_relaxed_by_dft": {"cubic_cell_side_angstrom": 10.648, "positions_angstrom": {"In": [[5.21, 6.184, 0.182], [3.819, 3.847, 5.396], [0.858, 0.274, 0.25], [3.22, 6.6, 7.743], [8.364, 2.889, 0.162], [3.047, 4.183, 1.965], [7.752, 9.872, 10.246], [4.239, 10.1, 9.786]], "O": [[4.342, 5.412, 9.015], [1.81, 3.848, 8.834], [5.783, 8.983, 0.066], [7.481, 10.007, 1.814], [1.863, 5.508, 3.083], [4.058, 3.034, 3.447], [1.324, 3.214, 4.209], [10.038, 10.022, 1.464], [1.128, 6.285, 8.384], [1.174, 3.675, 1.124], [9.56, 1.973, 4.364], [7.863, 4.787, 0.949], [6.787, 3.416, 9.481], [7.115, 3.629, 3.583], [5.075, 5.275, 6.411], [3.494, 8.136, 9.295], [3.165, 9.087, 4.124], [2.342, 2.698, 6.596], [2.396, 5.307, 6.16], [2.745, 9.965, 0.76], [4.741, 4.174, 0.821], [4.691, 0.244, 2.653], [2.556, 5.91, 0.368], [9.505, 9.666, 8.795], [5.283, 10.445, 6.071], [9.363, 1.875, 1.715], [7.206, 0.837, 4.144], [10.53, 0.242, 6.414], [6.006, 8.578, 4.085], [4.104, 7.873, 6.347], [6.747, 6.147, 9.304], [10.35, 6.217, 0.513], [5.94, 0.673, 9.326], [6.453, 2.024, 1.284], [3.459, 1.662, 10.294], [5.782, 2.531, 5.59], [7.435, 6.123, 4.646], [1.373, 8.036, 2.071], [1.558, 1.382, 1.994], [4.276, 6.029, 3.989], [0.726, 8.564, 10.167], [7.915, 2.176, 7.187], [1.537, 8.895, 6.854], [8.466, 7.925, 0.175], [6.439, 6.812, 1.879], [4.741, 2.769, 8.097], [9.708, 8.061, 6.422], [10.401, 2.809, 6.86], [7.605, 10.454, 7.188], [8.657, 1.124, 9.808], [10.104, 5.355, 5.803], [8.879, 9.491, 4.396], [9.231, 6.686, 8.355], [0.615, 10.555, 3.86], [1.068, 7.482, 4.606], [4.034, 7.715, 1.746], [0.809, 1.159, 9.046], [9.635, 4.468, 3.122], [2.699, 0.721, 5.055], [6.914, 7.803, 6.492], [9.358, 7.024, 2.954], [9.699, 4.225, 9.663], [7.655, 4.648, 6.843], [3.418, 0.191, 7.933]], "Sn": [[0.108, 5.87, 3.957], [7.894, 3.032, 5.378], [2.475, 7.936, 0.358], [8.466, 6.468, 6.489], [3.36, 9.75, 6.182], [0.851, 1.699, 5.436], [2.624, 2.01, 8.475], [8.569, 5.986, 10.096], [2.678, 0.09, 3.033], [2.792, 7.266, 3.43], [8.893, 0.3, 2.973], [10.105, 8.037, 1.334], [5.268, 2.499, 10.383], [5.977, 4.642, 8.098], [7.778, 5.524, 2.774], [5.839, 8.846, 2.091], [0.146, 2.85, 2.656], [6.027, 1.252, 7.324], [9.442, 0.91, 7.97], [0.055, 8.153, 8.257], [5.563, 6.882, 5.239], [0.143, 9.186, 5.237], [5.772, 1.966, 3.21], [0.922, 4.951, 10.244], [7.113, 9.645, 5.449], [0.863, 4.465, 7.096]]}}, "run_times": ["r²SCAN response to a field in our DFT code, 4 runs (98 to 103 atoms): 26 to 31 s each on one H100."]}